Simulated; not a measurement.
{"material": "HfO2 with Te on 3.12% of the cation sites, stress-free", "series": ["HfO2 with 1 X on cation sites, in a cell of 32 formula units, stress-free: the element X changes", "Fluorite oxides with 1 Te on cation sites, in a cell of 32 formula units, stress-free: the host changes", "HfO2 with n Te on cation sites, in a cell of 32 formula units, stress-free: the number n changes"], "method": "Plane-wave PAW DFT in our DFT code, with static nuclei, in a neutral periodic cell of 32 formula units, Hf31TeO64. Structures were searched with the learned potential PET-MAD, which also proposed the steps, and relaxed on r²SCAN+rVV10's forces at the k-point (¼, ¼, ¼). Values in r²SCAN, PBEsol and LDA are each relaxed again in that functional, on its own lattice, and HSE06's are single points on the r²SCAN+rVV10 structures. Energies, gaps and charges are taken on four k-points that include Γ, after a search for lower electronic states, which also tries spin in the main method, and in the others if the gap is narrow. A gap is between the last filled and the first empty level there, a defect's included. The smooth cutoff is centred at 570 eV, or 510 eV in HSE06. The cell's edges are free and its angles held, but for the monoclinic phase's own. The polar phase's long axis is a, its polar and spacer layers alternate along b, and its polar axis is c. Space groups are those of the pure oxides. Each phase was tested for a plateau by relaxing its atoms further, towards 0.001 eV/Å, and then its cell if they moved, and any fall of over 0.5 meV per formula unit was kept. The cations are in one fixed quasi-random arrangement. Coordinations are Hoppe's effective ones, with their weighted bond lengths. The search for the tetragonal phase leans against forms in which Hf and Zr lose their eighth bond, and of two searches for a sevenfold phase, one that keeps it whole is preferred to one that half collapses. Two cells' levels are lined up by the mean electrostatic potential at their O atoms. There is no vibrational, surface or interface energy.", "known_errors": ["The checks against measurements give mean differences, for r²SCAN+rVV10 unless another method is named. Our marks were set beforehand. A value's is in brackets, and changes between compositions or stresses have to be within 50% of their size, with 80% going the right way.", "The polar phase's lattice constants, against measured ones of HfO2 with Ce, Y or Zr and of ZrO2: 0.6% off on 16 values (mark 1%). This met our marks.", "The HSE06 gap, against a film of Hf0.5Zr0.5O2: 6% too high on 1 value (mark 10%). This met our marks.", "The tetragonal phase's energy over the monoclinic's at 0 K, against the heats of that change in hot HfO2 and ZrO2: 28% too high on 2 values (mark 30%); the change is 98% off. This missed our marks.", "Whether the dopants with which one lab found a high remanent polarisation (Y, La, Sr, Ba, Nd, Sm and Er) favour polar over monoclinic HfO2, at 6.25%, more than those with a low one (Al, Ga, In, Mg, Co and Ni): 42 of 42 pairs go the right way. This met our marks. The order within either group wasn't tested.", "Which way HfO2's phases move with more Y, Sr, Ba, Mg or Ce, against experiment: 5 of 6 go the right way. This met our marks. The wrong one is Mg's.", "Other dopants weren't checked, nor the effects of vacancies or strain.", "VASP's r²SCAN+rVV10 differs by 6% on 23 energies (of 36 meV per formula unit on average).", "In undoped crystals, on 33 energies (of 47 meV per formula unit on average), the differences from the RPA are 6% for r²SCAN+rVV10, 33% for r²SCAN, 13% for PBEsol, 35% for LDA and 50% for HSE06.", "A doped cell's stress-free phases are searched twice, the second time harder. So a lower form may remain.", "Another quasi-random arrangement of the dopants changed 84 energies between phases by 24% on average, and 28 meV per formula unit at most."], "doubts": ["Some of these results are doubtful; see the notes after them."], "energy_over_the_polar_phase_meV_per_formula_unit": {"monoclinic (P2₁/c)": {"r²SCAN+rVV10": -45.0, "r²SCAN": -63.1, "PBEsol": -61.7, "LDA": -50.4, "HSE06": -72.5, "methods_agree_on_the_sign": "yes"}, "antipolar orthorhombic (Pbca)": {"r²SCAN+rVV10": -14.7, "r²SCAN": -11.2, "PBEsol": -13.4, "LDA": -15.5, "HSE06": -8.6, "methods_agree_on_the_sign": "yes"}, "tetragonal (P4₂/nmc)": {"r²SCAN+rVV10": 87.1, "r²SCAN": 82.2, "PBEsol": 74.5, "LDA": 73.7, "HSE06": 81.3, "methods_agree_on_the_sign": "yes"}, "non-polar orthorhombic (Pbcn)": {"r²SCAN+rVV10": 70.4, "r²SCAN": 25.6, "PBEsol": 63.9, "LDA": 123.0, "HSE06": 2.3, "methods_agree_on_the_sign": "yes"}}, "lowest_of_these": {"r²SCAN+rVV10": "monoclinic", "r²SCAN": "monoclinic", "PBEsol": "monoclinic", "LDA": "monoclinic", "HSE06": "monoclinic"}, "changes": {"from": "HfO2, stress-free", "the monoclinic (P2₁/c) phase's energy over the polar phase's, in meV per formula unit": {"r²SCAN+rVV10": -0.8, "r²SCAN": -1.4, "PBEsol": -0.9, "LDA": -0.8, "HSE06": -3.2, "methods_agree_on_the_sign": "too close to tell"}, "the antipolar orthorhombic (Pbca) phase's energy over the polar phase's, in meV per formula unit": {"r²SCAN+rVV10": 5.1, "r²SCAN": 4.8, "PBEsol": 3.3, "LDA": 3.1, "HSE06": 4.8, "methods_agree_on_the_sign": "yes"}, "the tetragonal (P4₂/nmc) phase's energy over the polar phase's, in meV per formula unit": {"r²SCAN+rVV10": 5.8, "r²SCAN": -0.5, "PBEsol": -0.8, "LDA": 5.4, "HSE06": 4.1, "methods_agree_on_the_sign": "too close to tell"}, "the non-polar orthorhombic (Pbcn) phase's energy over the polar phase's, in meV per formula unit": {"r²SCAN+rVV10": 4.5, "r²SCAN": 5.2, "PBEsol": 1.3, "LDA": 0.0, "HSE06": 6.4, "methods_agree_on_the_sign": "too close to tell"}, "the polar phase's gap, in eV": {"r²SCAN+rVV10": -0.99, "r²SCAN": -0.95, "PBEsol": -0.81, "LDA": -0.85, "HSE06": -1.25, "methods_agree_on_the_sign": "yes"}, "the polar phase's last filled and first empty levels, in eV": {"HSE06": [1.13, -0.12]}}, "phases": {"polar orthorhombic (Pca2₁)": {"search": "PET-MAD relaxed 51 starts, of which 51 kept this phase, and r²SCAN+rVV10 refined 2.", "r²SCAN+rVV10": {"a_b_c_A": [5.243, 5.026, 5.049], "volume_per_cation_site_A3": 33.27, "by_element": {"Te": {"coordination": 4.8, "bond_A": 2.077, "bader_charge_e": 2.49}, "Hf": {"coordination": 6.8, "bond_A": 2.133, "bader_charge_e": 2.73}, "O": {"coordination": 3.4, "bond_A": 2.13, "bader_charge_e": -1.36}}, "mean_anion_shifts_from_fluorite_A": {"tetragonal_along_a": 0.353, "polar_along_c": 0.282, "antipolar_along_c": 0.292}, "rms_shift_from_the_pure_phase_A": 0.06}, "r²SCAN": {"a_b_c_A": [5.259, 5.039, 5.065]}, "PBEsol": {"a_b_c_A": [5.24, 5.026, 5.048]}, "LDA": {"a_b_c_A": [5.193, 4.986, 5.003]}, "gap_eV": {"r²SCAN+rVV10": 3.99, "r²SCAN": 4.03, "PBEsol": 3.57, "LDA": 3.52, "HSE06": 4.89}}, "monoclinic (P2₁/c)": {"search": "PET-MAD relaxed 51 starts, of which 51 kept this phase, and r²SCAN+rVV10 refined 2.", "r²SCAN+rVV10": {"a_b_c_A": [5.281, 5.103, 5.185], "angles_deg": [90.0, 90.0, 99.2], "volume_per_cation_site_A3": 34.48, "by_element": {"Te": {"coordination": 4.3, "bond_A": 2.044, "bader_charge_e": 2.5}, "Hf": {"coordination": 6.7, "bond_A": 2.127, "bader_charge_e": 2.72}, "O": {"coordination": 3.4, "bond_A": 2.127, "bader_charge_e": -1.36}}}, "r²SCAN": {"a_b_c_A": [5.311, 5.125, 5.184], "angles_deg": [90.0, 90.0, 99.4]}, "PBEsol": {"a_b_c_A": [5.287, 5.108, 5.179], "angles_deg": [90.0, 90.0, 99.6]}, "LDA": {"a_b_c_A": [5.233, 5.061, 5.144], "angles_deg": [90.0, 90.0, 99.6]}, "gap_eV": {"r²SCAN+rVV10": 3.78, "r²SCAN": 3.85, "PBEsol": 3.35, "LDA": 3.25, "HSE06": 4.7}, "last_filled_and_first_empty_levels'_shifts_from_the_polar_phase_eV": {"HSE06": [-0.06, -0.25]}}, "antipolar orthorhombic (Pbca)": {"search": "PET-MAD relaxed 51 starts, of which 51 kept this phase, and r²SCAN+rVV10 refined 2.", "r²SCAN+rVV10": {"a_b_c_A": [5.228, 5.001, 5.057], "volume_per_cation_site_A3": 33.06, "by_element": {"Te": {"coordination": 5.0, "bond_A": 2.102, "bader_charge_e": 2.48}, "Hf": {"coordination": 6.9, "bond_A": 2.135, "bader_charge_e": 2.73}, "O": {"coordination": 3.4, "bond_A": 2.133, "bader_charge_e": -1.36}}}, "r²SCAN": {"a_b_c_A": [5.238, 5.017, 5.073]}, "PBEsol": {"a_b_c_A": [5.226, 5.0, 5.056]}, "LDA": {"a_b_c_A": [5.184, 4.958, 5.011]}, "gap_eV": {"r²SCAN+rVV10": 3.77, "r²SCAN": 3.82, "PBEsol": 3.35, "LDA": 3.28, "HSE06": 4.68}, "last_filled_and_first_empty_levels'_shifts_from_the_polar_phase_eV": {"HSE06": [0.06, -0.16]}}, "tetragonal (P4₂/nmc)": {"search": "PET-MAD relaxed 67 starts, of which 67 kept this phase, and r²SCAN+rVV10 refined 4.", "r²SCAN+rVV10": {"a_b_c_A": [5.194, 5.062, 5.066], "volume_per_cation_site_A3": 33.3, "by_element": {"Te": {"coordination": 4.7, "bond_A": 2.072, "bader_charge_e": 2.5}, "Hf": {"coordination": 6.5, "bond_A": 2.131, "bader_charge_e": 2.74}, "O": {"coordination": 3.2, "bond_A": 2.13, "bader_charge_e": -1.36}}, "rms_shift_from_the_pure_phase_A": 0.15, "share_of_Hf_and_Zr_with_eight_bonds_of_those_that_vacancies_allow": 0.9}, "r²SCAN": {"a_b_c_A": [5.203, 5.075, 5.106]}, "PBEsol": {"a_b_c_A": [5.164, 5.062, 5.102]}, "LDA": {"a_b_c_A": [5.11, 5.013, 5.013]}, "gap_eV": {"r²SCAN+rVV10": 4.31, "r²SCAN": 4.04, "PBEsol": 3.5, "LDA": 3.64, "HSE06": 5.24}, "last_filled_and_first_empty_levels'_shifts_from_the_polar_phase_eV": {"HSE06": [-0.14, 0.21]}}, "non-polar orthorhombic (Pbcn)": {"search": "PET-MAD relaxed 51 starts, of which 51 kept this phase, and r²SCAN+rVV10 refined 2.", "r²SCAN+rVV10": {"a_b_c_A": [5.71, 4.915, 5.211], "volume_per_cation_site_A3": 36.57, "by_element": {"Te": {"coordination": 5.9, "bond_A": 2.147, "bader_charge_e": 2.5}, "Hf": {"coordination": 5.9, "bond_A": 2.082, "bader_charge_e": 2.74}, "O": {"coordination": 2.9, "bond_A": 2.084, "bader_charge_e": -1.37}}}, "r²SCAN": {"a_b_c_A": [5.74, 4.916, 5.231]}, "PBEsol": {"a_b_c_A": [5.717, 4.915, 5.209]}, "LDA": {"a_b_c_A": [5.648, 4.891, 5.157]}, "gap_eV": {"r²SCAN+rVV10": 3.85, "r²SCAN": 3.86, "PBEsol": 3.5, "LDA": 3.47, "HSE06": 4.69}, "last_filled_and_first_empty_levels'_shifts_from_the_polar_phase_eV": {"HSE06": [0.29, 0.09]}}}, "r²SCAN+rVV10_structure_of_the_polar_phase": {"cell_A": [[10.487, 0.0, 0.0], [0.0, 10.053, 0.0], [0.0, 0.0, 10.098]], "fractional_positions": {"Te": "0.0217 0.9930 0.0072", "Hf": "0.0157 0.0101 0.4988; 0.9827 0.2413 0.2478; 0.9832 0.2410 0.7520; 0.0167 0.5100 0.9995; 0.0156 0.5072 0.5014; 0.9801 0.7356 0.2522; 0.9852 0.7404 0.7478; 0.2384 0.0117 0.2516; 0.2343 0.0150 0.7476; 0.2668 0.2424 0.9972; 0.2661 0.2431 0.4991; 0.2327 0.5082 0.2502; 0.2338 0.5088 0.7504; 0.2687 0.7374 0.0008; 0.2657 0.7424 0.5004; 0.5162 0.0091 0.9994; 0.5170 0.0096 0.5001; 0.4841 0.2426 0.2492; 0.4841 0.2419 0.7495; 0.5164 0.5089 0.9985; 0.5158 0.5095 0.5004; 0.4830 0.7420 0.2507; 0.4830 0.7429 0.7495; 0.7328 0.0097 0.2494; 0.7330 0.0115 0.7487; 0.7646 0.2421 0.9995; 0.7674 0.2422 0.4991; 0.7323 0.5080 0.2505; 0.7340 0.5096 0.7489; 0.7631 0.7398 0.0012; 0.7659 0.7430 0.5013", "O": "0.1363 0.1449 0.1256; 0.1169 0.1449 0.3724; 0.1325 0.1441 0.6191; 0.1323 0.1629 0.8634; 0.0655 0.4115 0.1814; 0.1838 0.4117 0.4319; 0.0660 0.4123 0.6826; 0.1871 0.4177 0.9357; 0.1319 0.6469 0.1261; 0.1151 0.6439 0.3761; 0.1329 0.6461 0.6252; 0.1188 0.6475 0.8744; 0.0654 0.9092 0.1787; 0.1829 0.9103 0.4287; 0.0656 0.9128 0.6848; 0.1870 0.9130 0.9352; 0.3839 0.1058 0.1249; 0.3676 0.1062 0.3752; 0.3826 0.1065 0.6243; 0.3699 0.1028 0.8750; 0.3161 0.3399 0.1831; 0.4344 0.3403 0.4311; 0.3157 0.3401 0.6803; 0.4340 0.3400 0.9299; 0.3824 0.6054 0.1246; 0.3656 0.6063 0.3749; 0.3827 0.6064 0.6248; 0.3685 0.6048 0.8743; 0.3153 0.8401 0.1813; 0.4332 0.8410 0.4310; 0.3152 0.8410 0.6816; 0.4341 0.8382 0.9319; 0.6310 0.1458 0.1245; 0.6170 0.1454 0.3745; 0.6328 0.1474 0.6244; 0.6129 0.1448 0.8752; 0.5657 0.4113 0.1795; 0.6831 0.4113 0.4307; 0.5655 0.4123 0.6813; 0.6836 0.4118 0.9293; 0.6318 0.6450 0.1255; 0.6159 0.6462 0.3756; 0.6331 0.6463 0.6253; 0.6166 0.6465 0.8751; 0.5659 0.9105 0.1817; 0.6842 0.9121 0.4332; 0.5647 0.9122 0.6810; 0.6873 0.9120 0.9322; 0.8767 0.1058 0.1276; 0.8675 0.1046 0.3749; 0.8832 0.1057 0.6226; 0.8544 0.1204 0.8649; 0.8153 0.3402 0.1822; 0.9346 0.3394 0.4288; 0.8176 0.3441 0.6759; 0.9353 0.3413 0.9329; 0.8812 0.6031 0.1258; 0.8655 0.6051 0.3755; 0.8836 0.6072 0.6242; 0.8666 0.6059 0.8741; 0.8158 0.8384 0.1830; 0.9341 0.8388 0.4315; 0.8169 0.8403 0.6841; 0.9393 0.8270 0.9413"}}, "notes_on_the_results": {"doubts": ["Of the Hf and Zr that could have eight bonds in the tetragonal cell, fewer keep them in r²SCAN (26%) and PBEsol (26%) than in r²SCAN+rVV10 (90%). So that cell has distorted there, and part of the difference between the functionals is one of structure."]}, "run_times": ["one phase's search with PET-MAD, and its r²SCAN+rVV10 relaxations in our DFT code, 10 runs (96 atoms): 181 to 807 s each on 8 vCPUs (AMD EPYC, Intel Xeon).", "tighter r²SCAN+rVV10 relaxations of the phases in our DFT code, 5 runs (96 atoms): 71 to 243 s each on 8 vCPUs (AMD EPYC, Intel Xeon).", "r²SCAN+rVV10 single points in our DFT code, with a search for lower electronic states and Bader charges (96 atoms): 1,138 s on 16 vCPUs (AMD EPYC).", "the phases, bands and saddle relaxed again in r²SCAN, in our DFT code, with steps from PET-MAD (96 atoms): 2,912 s on 8 vCPUs (AMD EPYC).", "tighter r²SCAN relaxations of the phases in our DFT code (96 atoms): 870 s on 8 vCPUs (Intel Xeon).", "r²SCAN single points in our DFT code, with a search for lower electronic states (96 atoms): 652 s on 16 vCPUs (AMD EPYC).", "the phases, bands and saddle relaxed again in PBEsol, in our DFT code, with steps from PET-MAD (96 atoms): 2,271 s on 8 vCPUs (AMD EPYC).", "tighter PBEsol relaxations of the phases in our DFT code (96 atoms): 174 s on 8 vCPUs (AMD EPYC).", "PBEsol single points in our DFT code, with a search for lower electronic states (96 atoms): 166 s on 16 vCPUs (AMD EPYC).", "the phases, bands and saddle relaxed again in LDA, in our DFT code, with steps from PET-MAD (96 atoms): 1,971 s on 8 vCPUs (AMD EPYC).", "tighter LDA relaxations of the phases in our DFT code (96 atoms): 180 s on 8 vCPUs (AMD EPYC).", "LDA single points in our DFT code, with a search for lower electronic states (96 atoms): 354 s on 16 vCPUs (Intel Xeon).", "HSE06 single points in our DFT code, with a search for lower electronic states (96 atoms): 74 s on one H200.", "HSE06 single points in our DFT code, with a search for lower electronic states (96 atoms): 108 s on one H100."]}